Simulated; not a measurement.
{"formula": "ReB2", "space_group": "P6_3/mmc", "property": "sound speeds, the Debye temperature, and rough estimates of the thermal conductivity", "method": {"name": "Christoffel's equation for sound, starting from the crystal as relaxed in vdW-DF2", "program": "VASP 6.6.1", "run_in": "vdW-DF2", "by_quantity": ["Debye temperature, longitudinal speed of sound, transverse speed of sound: vdW-DF2, from the elastic constants"], "in_general": "The elastic constants, from strained cells in the ground state's own method, give the speeds and the Debye temperature. Cahill's model gives the conductivity of a glass, and Slack's formula a rough one for the crystal, with no scattering calculated and the anharmonicity guessed from Poisson's ratio. In our test on 51 measured crystals, with r²SCAN's elastic constants, Slack's was typically off by a factor of 2.6, either way. The ground state's own program gives the stresses. Our own scripts fit the elastic constants to them, and apply the published formulas."}, "values": {"longitudinal_sound_speed_of_a_polycrystal_in_km/s": 7.23, "shear_sound_speed_of_a_polycrystal_in_km/s": 4.53, "Debye_mean_of_the_sound_speeds_in_km/s": 4.96, "highest_sound_speed_in_any_direction_in_km/s": 8.7, "lowest_sound_speed_in_any_direction_in_km/s": 4.28, "acoustic_impedance_of_a_polycrystal_in_MRayl": 86.8, "Debye_temperature_from_the_elastic_constants_in_K": 695, "least_lattice_thermal_conductivity_at_300_K_by_Cahill's_model_in_W/(m_K)": 1.52, "lattice_thermal_conductivity_at_300_K_by_Slack's_formula_in_W/(m_K)": null}, "structure": {"cell": {"a": 2.957, "c": 7.599}, "sites": [["Re", "2c", "1/3", "2/3", 0.25], ["B", "4f", "1/3", "2/3", 0.5458]], "relaxed_in": "vdW-DF2", "starting_structure": "a measured one from the Crystallography Open Database"}, "notes_on_the_results": {"notes": ["Sound, from the elastic constants by VASP's vdW-DF2: in a polycrystal 7.23 km/s lengthwise and 4.53 in shear, from a bulk modulus of 300 GPa, a shear modulus of 246 GPa and a density of 11.99 g/cm³. Its acoustic impedance is 86.8 MRayl.", "The three waves' speeds in km/s are 6.98, 4.39 and 4.28 along a; 8.70, 4.28 and 4.28 along c. Over all directions they range from 4.28 to 8.70.", "Debye temperature: 695 K, from a mean speed of 4.96 km/s, which is over the single crystal's directions and weights the slowest waves most.", "Cahill's model gives 1.52 W/(m K) at 300 K for the conductivity that its lattice would have as a glass, which is roughly the least that it could have.", "In vdW-DF2 it is a metal, whose electrons carry and scatter heat, so Slack's estimate is left out."]}, "run_times": {"this_calculation": ["The learned potential PET-OMat, finite-difference Hessian to precondition DFT's relaxation, 4 runs (6 atoms): 9 to 10 s each on 4 vCPUs (AMD EPYC), summing to 37 s.", "VASP, vdW-DF2 relaxation in a fixed cell for the elastic constants, 4 runs (6 atoms, 4,761 k-points): from 2.2 min (2 steps) to 12 min (3 steps) on 16 vCPUs (AMD EPYC), summing to 25 min.", "Together these used 6.7 vCPU-hours."]}}